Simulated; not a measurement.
{"formula": "Mg3Al2Si3O12", "space_group": "Ia-3d", "property": "point defect", "of": {"defect": "Ce on Mg's site"}, "method": {"name": "r²SCAN supercell at one k-point, searched from several starting structures in PBEsol, corrected for its size, and set against HSE06's band edges", "program": "VASP 6.6.1, with our DFT code for the band edges and the permittivity, and pydefect 0.10.1 for the correction", "known_error": "Levels of a 4f shell weren't checked against measurement, but in r²SCAN Eu's lay 1.1 and 2.9 eV nearer the valence band, in two crystals, than an empirical model of spectra puts them; formation energies were 0.5 eV off for Schottky and Frenkel pairs, nearly all in halides, and a like calculation of neutral oxygen vacancies was 0.8 eV off."}, "notes": ["Where Ce has a partly filled d or f shell, its levels are less sure, since r²SCAN misplaces such a shell. Spin–orbit coupling is left out, though it is strong in the f shell of Ce.", "The remaining notes are on the crystal's structure and ground state.", "The gap in r²SCAN is typically 20 to 30% too narrow, by our tests."], "caution": "Some of these results are doubtful; see the notes after them.", "values": {"host_band_gap_eV": 7.05, "stable_charges": [2, 1, -1], "transition_levels": [{"charges": "+2/+1", "above_valence_band_eV": 3.12, "below_conduction_band_eV": 3.94}, {"charges": "+1/-1", "above_valence_band_eV": 6.5, "below_conduction_band_eV": 0.56}], "formation_energy_with_fermi_level_at_valence_band_top_eV": {"+2": -6.06, "+1": -2.94, "0": 3.7, "-1": 10.05, "-2": 17.57}, "formation_energy_with_fermi_level_in_mid_gap_eV": 0.58, "growth_for_these_energies": {"favours_the_defect": "most", "chemical_potentials_from_elements_at_0_K_eV": {"Ce": -3.0, "Mg": -1.68}, "in_equilibrium_with": ["the phases into which the crystal would decompose, in its place", "elemental Si", "solid MgAl₂O₄ from the Materials Project", "solid Al₂SiO₅ from the Materials Project", "solid MgSiO₃ from the Materials Project", "solid Ce₂Si₂O₇"]}, "unpaired_electrons": {"+2": 0, "+1": 1, "-1": 1}, "capture_of_a_carrier": {"charge_before": 2, "captures": "electron", "zero_phonon_line_eV": 3.94, "relaxation_energy_eV": 1.09, "mean_phonon_energy_meV": 90, "huang_rhys_factor": 12.2, "classical_barrier_to_nonradiative_capture_eV": 1.85, "emission_peak_if_radiative_eV": 2.85, "emission_width_at_300_K_eV": 0.76}}, "structure": {"cell": {"a": 11.449}, "sites": [["Mg", "24c", 0.125, 0, 0.25], ["Al", "16a", 0, 0, 0], ["Si", "24d", 0.375, 0, 0.25], ["O", "96h", 0.033, 0.5506, 0.3467]], "relaxed_in": "r²SCAN", "starting_structure": "a measured one from the Crystallography Open Database"}, "ground_state": {"method": "r²SCAN", "program": "our DFT code", "energy_above_hull_meV_per_atom": 17, "magnetic_order": "none"}, "notes_on_the_results": {"notes": ["Charges from +2 to −2 were calculated, in a supercell of 80 atoms whose images lie 9.9 Å apart. There, at one mean-value k-point, away from Γ, VASP relaxed 22 defect structures with PBEsol, and then, with r²SCAN, the best at each charge that the defect held. A relaxation stops, often at its first step in the second functional, once it is predicted to gain under 4 meV more in the first or 8 meV in the second, and that gain is counted. One that runs out of steps may have up to 50 meV left. The size correction (after Kumagai and Oba) uses a static permittivity of 13.1.", "Aligned by the mean electrostatic potential, HSE06's valence-band top lies 0.89 eV below r²SCAN's, and its conduction-band bottom 0.14 eV above r²SCAN's, whose gap is 6.03 eV with the supercell's settings. Unless it is said below, a deep level stays put while those edges move, so its depth changes by that edge's shift.", "The level (+1/−1) takes more than one electron at once (negative U), and there the charge 0 lies 0.15 eV higher.", "At a charge of +2, it has 8 O at 2.27 to 2.36 Å, where Mg had 8 O at 2.20 to 2.34 Å. At a charge of +1, with one unpaired electron and 99% of the atoms' spin on one Ce, it has 8 O at 2.37 to 2.41 Å, where Mg had 8 O at 2.20 to 2.34 Å. At a charge of −1, with one unpaired electron and 98% of the atoms' spin on one Ce, it has 8 O at 2.37 to 2.51 Å and 1 Si at 2.73 Å, where Mg had 8 O at 2.20 to 2.34 Å and 1 Si at 2.86 Å.", "These energies put the crystal 17 meV per atom above its competing phases of other formulas, which is within the functional's error, so it is taken as level with them, which narrows the chemical potentials' range or fixes them.", "At a charge of +2 the defect can capture an electron from the conduction-band bottom, which frees 3.94 eV. The atoms then move, by 1.1 amu^½ Å in mass-weighted distance, and give 1.09 eV to phonons, so the emission peaks at 2.85 eV. Of that relaxation, 0.59 eV is the correction for the cell's size, mostly for the ions' polarisation beyond it. The motion and its forces are only those within the cell. By the forces that set off that motion, the phonons' mean energy is 90 meV, and so the Huang–Rhys factor is 12. That makes the band 0.74 eV wide at half its height in the cold, and 0.76 eV at 300 K. The two states' parabolas cross 1.9 eV up, which is the classical barrier to capture without light. Any error in HSE06's gap passes into these energies. Stiff modes rule the phonons' mean energy, so the Huang–Rhys factor is a lower bound. This isn't the light of a transition within Ce's own d or f shells, which wasn't calculated. In our tests in GaN, this method's emission peaks were 0.15 to 0.9 eV too low.", "O₂ is taken as no richer than at 1000 K and 1 bar, and all else is at 0 K. With the Fermi level less than 3.03 eV above the valence-band top its energy is below zero, so it would form until it had pushed the Fermi level back.", "Only the nearest neighbours are listed, so longer bonds may be left out. HSE06 often makes so wide a gap too narrow, by a few tenths of an eV or, in the widest, by over 2 eV, so levels may lie further from one edge or both than is given, and one just inside the true gap may be missed. The edges' error also passes into the formation energies of charged states, and of those with a shallow or localised carrier."]}, "run_times": {"this_property": ["Our DFT code, r²SCAN single point (80 atoms, 3×3×3 k-mesh): 8 s on 16 vCPUs (AMD EPYC).", "Our DFT code, HSE06 single point (80 atoms, 2×2×2 k-mesh): 2.9 min on 16 vCPUs (AMD EPYC).", "Our DFT code, r²SCAN single point with band energies (80 atoms, 3×3×3 k-mesh, bands at 4 k-points): 12 s on 16 vCPUs (AMD EPYC).", "Our DFT code, r²SCAN DFPT Γ-point phonons, permittivity and Born charges with their ground state (80 atoms, 3×3×3 k-mesh, further k-points of its own for the field's response): 2.5 min on 16 vCPUs (AMD EPYC).", "pydefect, finite-size charge corrections, 21 runs: 2 to 3 s each on 4 vCPUs, summing to 47 s.", "Its runs, timed or not, include those on the perfect crystal, and any on an element, but not those behind its hull of competing phases."]}}